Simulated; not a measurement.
{"formula": "Gd4Ga2O9", "space_group": "P2_1/c", "property": "lattice thermal conductivity", "of": {"temperature_K": 300}, "method": {"name": "the phonons' Boltzmann equation with three-phonon, four-phonon and isotope scattering but none by spins, and wave-like tunnelling between branches, on forces from r²SCAN", "program": "The DFT code, phono3py 4.13 and FourPhonon 1.3, with our own scripts for the force constants", "known_error": "In our test of r²SCAN near 300 K on 44 crystals that are bonded in three dimensions, it lay typically 13% above single crystals' measured values and 50% above polycrystals', and one in ten was off by a factor of 2. None of those was a metal or a magnet, or held hydrogen."}, "notes": ["The crystal is taken as perfectly ordered, and any mixing of its elements on one kind of site, as in a solid solution, would usually lower the conductivity, and greatly if their masses differ widely.", "The conductivity is a mean over directions, for the perfect lattice as it is at 0 K, whether or not that survives to this temperature.", "The force constants were fitted to the forces in 70 randomly displaced supercells, with Born charges found by perturbation theory with PBEsol, on the crystal as relaxed in that.", "The forces are those of the antiferromagnetic state that was calculated, at 0 K. Heat that the spins carry is left out, and so is their scattering of phonons. That scattering would lower the lattice's part, above all where the spins are disordered. In our test at 300 K, MnF₂, MnO and MnTe, and NiO and Fe₂O₃ with a U, came out at 0.7 to 1.4 times their measured conductivities, but Cr₂O₃ at 3.4 times.", "The strongest bonds set the cubic forces' share, which says little of a loosely held atom.", "The carriers' medians are weighted by the heat that each mode carries, and that of the free path needn't be the product of the other two. These medians follow whichever modes still carry the heat, so more scattering can raise them.", "Branches are counted from the lowest at each wavevector.", "The phonons' mesh has 75 wavevectors, and a listed mode's share of the heat is that of all its equivalent wavevectors together. The modes nearest Γ also stand for the longer waves that the mesh misses, so their shares, and those of the lowest frequencies, depend on the mesh.", "Tunnelling between branches is in the conductivity, and is left out of the shares of the heat and of the medians.", "An element's sites are numbered in the order in which the structure lists them.", "The heat capacity and the diffusivity too are the vibrations' alone.", "Wavevectors q are in the reciprocal axes of the conventional cell.", "The remaining notes are on the crystal's structure and ground state.", "The gap in r²SCAN is typically 20 to 30% too narrow, by our tests.", "r²SCAN can choose the wrong magnetic order, or give one to a crystal that really has none."], "caution": "The crystal's structure or ground state is in some doubt; see the notes after the results.", "structure": {"cell": {"a": 7.505, "b": 10.684, "c": 11.408, "beta": 108.21}, "sites": [["Gd", "4e", 0.0839, 0.1156, 0.4093], ["Gd", "4e", 0.235, 0.6141, 0.7175], ["Gd", "4e", 0.2756, 0.0953, 0.8021], ["Gd", "4e", 0.4083, 0.631, 0.0593], ["Ga", "4e", 0.0851, 0.6777, 0.3877], ["Ga", "4e", 0.4488, 0.1725, 0.122], ["O", "4e", 0.0226, 0.5221, 0.3224], ["O", "4e", 0.0342, 0.2285, 0.7487], ["O", "4e", 0.1153, 0.7378, 0.5422], ["O", "4e", 0.189, 0.0044, 0.6048], ["O", "4e", 0.317, 0.2365, 0.9726], ["O", "4e", 0.32, 0.7314, 0.3848], ["O", "4e", 0.335, 0.0016, 0.3923], ["O", "4e", 0.4326, 0.0052, 0.142], ["O", "4e", 0.4773, 0.2417, 0.7675]], "relaxed_in": "r²SCAN", "starting_structure": "a calculated one from the Materials Project"}, "values": {"conductivity_W_per_m_K": 2.6, "conductivity_by_axis_W_per_m_K": {"a": 2.8, "b": 2.6, "c": 2.3}, "principal_conductivities_W_per_m_K": [2.3, 2.6, 2.8], "isotopically_pure_conductivity_W_per_m_K": 2.6, "conductivity_in_100_nm_grains_W_per_m_K": 1.7, "conductivity_by_axis_within_one_100_nm_grain_W_per_m_K": {"a": 2.0, "b": 1.7, "c": 1.5}, "frequency_below_which_heat_is_carried_in_100_nm_grains_cm-1": {"50%": 45, "90%": 124}, "percent_of_heat_by_the_lowest_three_branches_in_100_nm_grains": 72, "lattice_thermal_diffusivity_mm2_per_s": 1.1, "isochoric_heat_capacity_MJ_per_m3_K": 2.3, "heat_carriers": {"median_free_path_nm": 54, "median_speed_km_per_s": 2.6, "median_lifetime_ps": 20, "percent_of_heat_capacity_that_carries_half_the_heat": 0.26}, "frequency_below_which_heat_is_carried_cm-1": {"50%": 34, "90%": 89}, "percent_of_heat_by_frequency_cm-1": {"0 to 20": 9, "20 to 40": 53, "40 to 60": 24, "60 to 80": 3, "80 to 100": 2, "100 to 120": 3, "120 to 140": 1, "over 140": 5}, "percent_of_heat_by_branch": {"1": 34, "2": 35, "3": 14, "4": 3, "5": 2, "6": 0, "7 to 180": 12}, "modes_that_carry_the_most_heat": [{"branch": 1, "at": "q = (0, 0, 1/3)", "equivalent_wavevectors": 2, "frequency_cm-1": 29, "speed_km_per_s": 2.6, "lifetime_ps": 74, "percent_of_heat": 7.1}, {"branch": 3, "at": "q = (0, 1/5, 0)", "equivalent_wavevectors": 2, "frequency_cm-1": 33, "speed_km_per_s": 5.1, "lifetime_ps": 31, "percent_of_heat": 5.8}, {"branch": 2, "at": "q = (0, 1/5, 1/3)", "equivalent_wavevectors": 4, "frequency_cm-1": 34, "speed_km_per_s": 2.6, "lifetime_ps": 36, "percent_of_heat": 5.2}, {"branch": 2, "at": "q = (1/5, 1/5, 0)", "equivalent_wavevectors": 4, "frequency_cm-1": 34, "speed_km_per_s": 2.7, "lifetime_ps": 34, "percent_of_heat": 5.0}, {"branch": 2, "at": "q = (0, 1/5, 0)", "equivalent_wavevectors": 2, "frequency_cm-1": 19, "speed_km_per_s": 3.0, "lifetime_ps": 71, "percent_of_heat": 4.7}, {"branch": 1, "at": "q = (0, 1/5, 0)", "equivalent_wavevectors": 2, "frequency_cm-1": 18, "speed_km_per_s": 2.8, "lifetime_ps": 78, "percent_of_heat": 4.5}, {"branch": 1, "at": "q = (1/5, 1/5, 0)", "equivalent_wavevectors": 4, "frequency_cm-1": 31, "speed_km_per_s": 2.6, "lifetime_ps": 31, "percent_of_heat": 4.2}, {"branch": 1, "at": "q = (1/5, 0, 0)", "equivalent_wavevectors": 2, "frequency_cm-1": 26, "speed_km_per_s": 2.7, "lifetime_ps": 43, "percent_of_heat": 3.9}], "heat_capacity_weighted_anharmonic_linewidth_percent_of_frequency": 3.3, "cubic_forces_at_classical_thermal_displacements_percent_of_harmonic": 15, "four_phonon_percent_of_heat_carrying_phonons_scattering": 6, "tunnelling_percent_of_conductivity": 20}, "ground_state": {"method": "r²SCAN", "program": "dft", "energy_above_hull_meV_per_atom": 27, "magnetic_order": "antiferromagnetic", "kind_of_order_is_decided_in_this_method": false}, "notes_on_the_results": {"notes": ["The direction of the lowest principal value lies 2° from c.", "The conductivity would be 6% higher without four-phonon scattering, and unchanged in the relaxation-time approximation.", "Our own correction for the longest sound waves, which phono3py's mesh samples poorly, gives 19% of the conductivity.", "The grains' walls are taken to scatter every phonon. The conductivity in grains includes 0.52 W/(m K) of tunnelling, which was calculated again with the walls' scattering added to the modes' widths. The values by axis within one grain include tunnelling.", "Tunnelling isn't calculated again for the mean values without four-phonon scattering and with one isotope of each element, but is held at 0.52 W/(m K).", "By the fitted force constants, the lowest optical mode at Γ is 59 cm⁻¹, with 63% of its kinetic energy on Gd (43% on Gd3 and 20% on Gd2) and 27% on Ga (15% on Ga2 and 12% on Ga1); and the lowest mode of the waves that double the cell, at q = (0, 0, 1/2), is 42 cm⁻¹, moving the atoms mostly along a, with 75% of its kinetic energy on Gd (20% on Gd4 and 19% on Gd2), 13% on O and 12% on Ga. A mode can be low because its atoms are heavy, so these shares needn't show which atom is held most loosely.", "A separate calculation of its harmonic spectrum, by frozen waves, found no imaginary mode at its own wavevectors.", "The remaining notes are on the crystal's structure and ground state.", "The magnetic order is undecided, since the lowest states are too close to rank with confidence."]}, "run_times": {"this_property": ["Drawing of randomly displaced supercells: 12 s on 4 vCPUs (Intel Xeon).", "r²SCAN single point, 57 runs (spin-polarised): from 59 s (180 atoms, 2 k-points) to 9.8 min (300 atoms, 4 k-points) on 16 vCPUs, summing to 3.1 h.", "r²SCAN single point, 17 runs (spin-polarised): from 4 s (240 atoms, 1 k-point) to 8 s (300 atoms, 2 k-points) on one H100 GPU, summing to 1.7 min.", "PBEsol single point (60 atoms, 12 k-points, spin-polarised): 59 s on 4 vCPUs (AMD EPYC 9R45).", "PBEsol single point (60 atoms, 48 k-points, spin-polarised): 5 s on one H100 GPU.", "PBEsol relaxation (60 atoms, 12 k-points, spin-polarised, 6 steps): 6 s on one H100 GPU.", "PBEsol single point with band energies, 2 runs (60 atoms, 48 k-points, spin-polarised): 1.7 min (bands at 5 k-points) and 3.4 min (bands at 54 k-points) on 16 vCPUs (AMD EPYC).", "PBEsol DFPT permittivity and Born charges with their ground state (60 atoms, 12 k-points, 48-point k-mesh for the field's response in a reduced basis, spin-polarised): 20 min on 32 vCPUs (AMD EPYC).", "phono3py and FourPhonon, phonon Boltzmann transport with three-phonon scattering and randomly sampled four-phonon processes, after a fit of force constants to given forces (60 atoms, 75 three-phonon q-points): 30 min on 32 vCPUs (Intel Xeon).", "Together these used 77 vCPU-hours and 1.9 min of an H100."]}}